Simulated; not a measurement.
{"formula": "Sc3Al5O12", "space_group": "Ia-3d", "property": "lattice thermal conductivity", "of": {"temperature_K": 300}, "method": {"name": "the phonons' Boltzmann equation with three-phonon, four-phonon and isotope scattering, and wave-like tunnelling between branches, on forces from r²SCAN", "program": "The DFT code, phono3py 4.13 and FourPhonon 1.3, with our own scripts for the force constants", "known_error": "In our test of r²SCAN near 300 K on 44 crystals that are bonded in three dimensions, it lay typically 13% above single crystals' measured values and 50% above polycrystals', and one in ten was off by a factor of 2."}, "notes": ["The crystal is taken as perfectly ordered, and any mixing of its elements on one kind of site, as in a solid solution, would usually lower the conductivity, and greatly if their masses differ widely.", "The conductivity is a mean over directions, for the perfect lattice as it is at 0 K, whether or not that survives to this temperature.", "The force constants were fitted to the forces in 18 randomly displaced supercells, with Born charges found by perturbation theory with r²SCAN.", "The strongest bonds set the cubic forces' share, which says little of a loosely held atom.", "The carriers' medians are weighted by the heat that each mode carries, and that of the free path needn't be the product of the other two. These medians follow whichever modes still carry the heat, so more scattering can raise them.", "Branches are counted from the lowest at each wavevector.", "The phonons' mesh has 125 wavevectors, and a listed mode's share of the heat is that of all its equivalent wavevectors together. The modes nearest Γ also stand for the longer waves that the mesh misses, so their shares, and those of the lowest frequencies, depend on the mesh.", "Tunnelling between branches is in the conductivity, and is left out of the shares of the heat and of the medians.", "The grains' walls are taken to scatter every phonon.", "An element's sites are numbered in the order in which the structure lists them.", "Wavevectors q are in the reciprocal axes of the conventional cell.", "The remaining notes are on the crystal's structure and ground state.", "The gap in r²SCAN is typically 20 to 30% too narrow, by our tests."], "values": {"conductivity_W_per_m_K": 5.2, "isotopically_pure_conductivity_W_per_m_K": 5.5, "conductivity_in_100_nm_grains_W_per_m_K": 4.0, "frequency_below_which_heat_is_carried_in_100_nm_grains_cm-1": {"50%": 87, "90%": 348}, "percent_of_heat_by_the_lowest_three_branches_in_100_nm_grains": 63, "lattice_thermal_diffusivity_mm2_per_s": 1.8, "isochoric_heat_capacity_MJ_per_m3_K": 2.85, "heat_carriers": {"median_free_path_nm": 38, "median_speed_km_per_s": 4.9, "median_lifetime_ps": 5.8, "percent_of_heat_capacity_that_carries_half_the_heat": 0.35}, "frequency_below_which_heat_is_carried_cm-1": {"50%": 74, "90%": 257}, "percent_of_heat_by_frequency_cm-1": {"0 to 50": 26, "50 to 100": 44, "100 to 150": 10, "150 to 200": 4, "200 to 250": 5, "250 to 300": 3, "300 to 350": 1, "350 to 400": 2, "400 to 450": 2, "over 450": 3}, "percent_of_heat_by_branch": {"1": 23, "2": 36, "3": 16, "4": 3, "5": 0, "6": 0, "7 to 240": 22}, "modes_that_carry_the_most_heat": [{"branch": 2, "at": "q = (1/5, 1/5, 0)", "equivalent_wavevectors": 12, "frequency_cm-1": 44, "speed_km_per_s": 5.4, "lifetime_ps": 24, "percent_of_heat": 17.4}, {"branch": 3, "at": "q = (1/5, 1/5, 0)", "equivalent_wavevectors": 12, "frequency_cm-1": 76, "speed_km_per_s": 9.1, "lifetime_ps": 5.8, "percent_of_heat": 12.2}, {"branch": 1, "at": "q = (1/5, 1/5, 0)", "equivalent_wavevectors": 12, "frequency_cm-1": 41, "speed_km_per_s": 4.9, "lifetime_ps": 14, "percent_of_heat": 8.8}, {"branch": 2, "at": "q = (2/5, 1/5, 1/5)", "equivalent_wavevectors": 24, "frequency_cm-1": 74, "speed_km_per_s": 5.0, "lifetime_ps": 8.6, "percent_of_heat": 8.0}, {"branch": 1, "at": "q = (2/5, 1/5, 1/5)", "equivalent_wavevectors": 24, "frequency_cm-1": 71, "speed_km_per_s": 4.6, "lifetime_ps": 6.7, "percent_of_heat": 5.3}, {"branch": 2, "at": "q = (2/5, 0, 0)", "equivalent_wavevectors": 6, "frequency_cm-1": 62, "speed_km_per_s": 5.1, "lifetime_ps": 13, "percent_of_heat": 3.5}, {"branch": 1, "at": "q = (2/5, 0, 0)", "equivalent_wavevectors": 6, "frequency_cm-1": 62, "speed_km_per_s": 5.1, "lifetime_ps": 13, "percent_of_heat": 3.5}, {"branch": 2, "at": "q = (3/5, 1/5, 0)", "equivalent_wavevectors": 24, "frequency_cm-1": 94, "speed_km_per_s": 4.4, "lifetime_ps": 4.7, "percent_of_heat": 3.1}], "heat_capacity_weighted_anharmonic_linewidth_percent_of_frequency": 2.6, "cubic_forces_at_classical_thermal_displacements_percent_of_harmonic": 13, "four_phonon_percent_of_heat_carrying_phonons_scattering": 4, "tunnelling_percent_of_conductivity": 32}, "structure": {"cell": {"a": 11.671}, "sites": [["Sc", "24c", 0.125, 0, 0.25], ["Al", "16a", 0, 0, 0], ["Al", "24d", 0.375, 0, 0.25], ["O", "96h", 0.0273, 0.0547, 0.6508]], "relaxed_in": "r²SCAN", "starting_structure": "a calculated one from the Alexandria database"}, "ground_state": {"method": "r²SCAN", "program": "dft", "energy_above_hull_meV_per_atom": 27, "magnetic_order": "none"}, "notes_on_the_results": {"notes": ["The conductivity would be 3% higher without four-phonon scattering, and unchanged in the relaxation-time approximation.", "Our own correction for the longest sound waves, which phono3py's mesh samples poorly, gives 14% of the conductivity.", "Tunnelling isn't calculated again for the mean values without four-phonon scattering, with one isotope of each element and in grains, but is held at 1.7 W/(m K).", "By the fitted force constants, the lowest optical mode at Γ is 134 cm⁻¹, with 44% of its kinetic energy on Sc, 36% on O and 20% on Al (12% on Al2); and the lowest mode of the waves that double the cell, at N, is 94 cm⁻¹, moving the atoms mostly across the wavevector, with 39% of its kinetic energy on O, 35% on Sc and 26% on Al (15% on Al2 and 10% on Al1).", "A separate calculation of its harmonic spectrum, by frozen waves, found no imaginary mode at its own wavevectors."]}, "run_times": {"this_property": ["Drawing of randomly displaced supercells: 5 s on 4 vCPUs (AMD EPYC).", "r²SCAN single point, 22 runs: from 20 s (240 atoms, 1 k-point) to 3.6 min (400 atoms, 4 k-points) on 16 vCPUs (AMD EPYC), summing to 25 min.", "r²SCAN DFPT permittivity and Born charges with their ground state (80 atoms, 3×3×3 k-mesh, further k-points of its own for the field's response): 52 s on 16 vCPUs (AMD EPYC).", "phono3py and FourPhonon, phonon Boltzmann transport with three-phonon scattering and randomly sampled four-phonon processes, after a fit of force constants to given forces (80 atoms, 125 three-phonon q-points): 13 min on 32 vCPUs (AMD EPYC).", "Together these used 14 vCPU-hours."]}}